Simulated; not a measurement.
{"material": "amorphous Hf₈₅Al₁₅ oxynitride with 13% N", "nominal_atomic_percent": {"Al": 5.34, "Hf": 30.28, "N": 8.37, "O": 56.01}, "how_its_cells_were_made": "The learned potential PET-MAD-S 1.6 cooled 6 melts of about 102 atoms (starting temperature 4300 to 4500 K) at 95 to 300 K/ps, with its pressure corrected to DFT's, to 45% of their starting temperature, and then to 300 K in a few ps. VASP, in r²SCAN+rVV10 without spin, then relaxed each glass's atoms and volume at 0 K. Springs kept the hot anions from pairing. So fast a quench leaves more disorder than a real glass has, and the composition may really crystallise or unmix.", "cell": "Number 3 of 6. One cell's values scatter about the glass's.", "atoms_in_the_cell": {"Al": 5, "Hf": 31, "N": 9, "O": 56}, "structure": {"method": "A learned potential's quench, last relaxed in r²SCAN+rVV10 by our DFT code.", "cubic_cell_side_angstrom": 10.615, "positions_angstrom": {"Al": [[3.33, 9.26, 1.67], [1.37, 0.98, 2.08], [1.51, 3.05, 10.04], [9.17, 3.7, 0.44], [6.99, 9.51, 6.67]], "Hf": [[9.62, 5.52, 8.9], [4.04, 6.47, 6.03], [0.44, 1.82, 5.09], [4.03, 0.02, 4.64], [9.25, 7.08, 6.26], [5.85, 4.07, 2.43], [6.75, 4.66, 7.42], [7.24, 1.85, 4.63], [9.22, 1.86, 8.63], [8.15, 6.86, 1.06], [1.43, 3.91, 2.7], [8.28, 9.16, 9.41], [9.03, 4.43, 3.71], [3.3, 2.65, 7.74], [6.6, 6.65, 4.28], [1.01, 7.03, 0.98], [1.3, 10.46, 9.96], [4.24, 1.5, 1.88], [3.98, 3.18, 4.7], [6.49, 9.55, 1.68], [8.99, 1.03, 1.62], [2.22, 7.5, 8.64], [6.18, 1.76, 9.72], [1.33, 8.23, 4.51], [4.57, 4.8, 10.08], [3.93, 10.07, 7.62], [3.81, 6.61, 2.7], [5.23, 7.84, 9.59], [0.0, 9.94, 7.14], [1.38, 4.83, 5.99], [8.63, 9.47, 4.25]], "N": [[2.13, 8.19, 2.55], [7.77, 0.22, 3.02], [5.31, 1.84, 3.7], [4.99, 5.1, 3.95], [8.27, 2.19, 0.08], [3.5, 1.43, 6.1], [10.05, 10.5, 9.09], [6.87, 8.14, 0.15], [1.9, 3.28, 4.57]], "O": [[4.63, 10.11, 2.69], [4.78, 7.63, 4.26], [0.06, 1.76, 3.04], [8.23, 10.12, 0.59], [10.05, 4.12, 1.89], [9.92, 7.87, 4.4], [2.72, 9.35, 5.43], [0.17, 0.14, 1.11], [1.9, 1.6, 9.14], [8.12, 6.3, 7.76], [5.04, 5.56, 1.29], [7.51, 0.87, 8.47], [1.51, 8.52, 10.39], [7.65, 3.02, 2.94], [7.44, 8.22, 5.44], [10.36, 5.5, 6.97], [5.62, 0.51, 0.6], [3.51, 6.59, 9.89], [2.43, 6.45, 4.67], [1.63, 2.54, 1.11], [5.36, 10.01, 6.1], [4.58, 8.08, 1.3], [10.44, 3.54, 9.76], [2.73, 0.18, 0.99], [0.24, 5.06, 4.14], [5.98, 6.12, 6.21], [3.8, 4.3, 6.43], [1.86, 9.7, 8.01], [7.43, 5.52, 2.6], [8.83, 8.96, 7.29], [8.27, 5.68, 5.07], [0.84, 6.15, 9.66], [6.53, 3.22, 5.92], [2.9, 3.92, 9.5], [4.55, 1.09, 8.63], [2.17, 5.58, 1.83], [10.24, 1.32, 6.91], [2.59, 0.89, 3.36], [0.55, 7.97, 6.63], [3.82, 9.28, 9.51], [2.38, 6.09, 7.25], [4.04, 7.92, 7.48], [8.43, 3.73, 8.14], [1.41, 3.22, 7.13], [9.92, 7.12, 1.84], [9.26, 7.47, 9.85], [5.27, 3.01, 0.65], [7.85, 0.16, 5.66], [9.27, 2.8, 4.93], [8.35, 5.15, 10.57], [5.5, 3.46, 8.66], [7.44, 8.11, 2.87], [5.77, 5.92, 8.93], [3.6, 3.38, 2.57], [0.03, 10.28, 4.94], [6.44, 9.02, 8.3]]}}, "density": {"method": "The volume that VASP's r²SCAN+rVV10 gave after the learned potential's quench.", "known_error": "It was 4% from the measured density (root mean square) in 45 oxide glasses and dense films.", "g_per_cm3": 9.29}, "thermal_conductivity": {"method": "Calculated by the harmonic theory of Allen and Feldman, in r²SCAN+rVV10 without spin, by our plane-wave PAW DFT code. That relaxed the cell's atoms again at its volume, to 0.003 eV/Å, and found its force constants by perturbation theory, at 500 eV and Γ. They were interpolated to 4×4×4 wavevectors, with the long-ranged forces of the Born charges. A mode's diffusivity sums its couplings to the others by the heat flux, and we gave that sum's delta function a Gaussian's standard deviation of 1.2 meV, which is four spacings of the lower half of the modes. The modes have Bose–Einstein statistics, and the structure is frozen at every temperature. Anharmonicity, the long free paths of sound waves, any electrons' heat and a film's interfaces are left out.", "known_error": "It usually reads low, and it failed its check on films. For about 55 bulk oxide glasses at room temperature, it gave a median 0.8 of the measured value, and 0.65 to 1.1 for eight in ten. About a quarter of those were measured as diffusivities, which we multiplied by our own heat capacities. For 19 oxide and nitride films the median was 0.8 too, but that range was 0.5 to 1.6, and it predicted the changes between one laboratory's films no better than assuming none. In–Zn and In–Ga–Zn oxides read 0.45 to 0.75, and no oxide of Hf or Zr could be checked. Other temperatures are nearly unchecked, and the cold values can be much lower still, as Si₃N₄'s was at 100 K.", "at_300_k_w_per_m_k": 0.863, "along_x_y_and_z_at_300_k_w_per_m_k": [0.839, 0.867, 0.883], "by_temperature_w_per_m_k": {"100 K": 0.404, "150 K": 0.567, "200 K": 0.695, "250 K": 0.792, "300 K": 0.863, "400 K": 0.953, "500 K": 1.0, "600 K": 1.04}}, "dielectric_response": {"method": "Perturbation theory in r²SCAN+rVV10 by our DFT code, on a shifted 2×2×2 mesh, with the ions' part from the harmonic modes at Γ. One soft mode can dominate that part in a cell.", "known_error": "These weren't themselves checked against measurements. In 356 oxide cells both constants were a median 2% above those of a method in VASP, whose static constant erred by about 25% against measured oxides. That one was 1.6 to 1.8 times too high for five of nine films with much La or Zr, and only 0.4 to 0.6 of the four highest measured constants, those of Nb₂O₅, SrTa₂O₆, LaLuO₃ and a bismuth borate.", "electronic_dielectric_constant": 4.77, "static_dielectric_constant": 21.5, "mean_born_charges_e": {"Al": 2.99, "Hf": 4.91, "N": -3.06, "O": -2.49}}, "notes_on_the_results": {"remarks": ["1 of the 6 melts showed Bragg peaks at first, and ended amorphous only when cooled again, faster."]}, "run_times": ["r²SCAN+rVV10 relaxation, perturbation theory with a field and Allen–Feldman sums in our DFT code (101 atoms): 857 s on 16 vCPUs (AMD EPYC)."]}